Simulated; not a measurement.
{"formula": "Ba2AgBi", "space_group": "Fm-3m", "property": "electronic permittivity and Born charges", "method": {"name": "HSE06 perturbation theory, with the ions held, on the structure from r²SCAN+rVV10", "program": "dft", "known_error": "In our tests of HSE06 on 19 crystals without moments, the electronic permittivity was typically 2% from the measured one, and at worst 35% too low."}, "notes": ["The indices and the reflectance, at normal incidence, hold well below the gap and above the vibrations, and the polarisability is by Clausius and Mossotti's relation.", "The structure's stability wasn't tested in HSE06.", "The values leave out spin–orbit coupling."], "caution": "Some of these results are doubtful; see the notes after them.", "values": {"electronic_permittivity": 25.5, "refractive_index": 5.05, "principal_refractive_indices": [5.053, 5.053, 5.053], "birefringence": 0.0, "reflectance_below_the_gap": 0.448, "electronic_polarisability_Å3_per_formula_unit": 30.9, "electronic_permittivity_tensor": [[25.5, 0, 0], [0, 25.5, 0], [0, 0, 25.5]], "born_charges_e": [{"site": "Ba", "mean": 2.9}, {"site": "Ag", "mean": -0.66}, {"site": "Bi", "mean": -5.13}]}, "structure": {"cell": {"a": 8.346}, "sites": [["Ba", "8c", 0.25, 0.25, 0.25], ["Ag", "4a", 0, 0, 0], ["Bi", "4b", 0.5, 0.5, 0.5]], "relaxed_in": "r²SCAN+rVV10", "starting_structure": "a calculated one from the Alexandria database"}, "ground_state": {"method": "r²SCAN+rVV10", "program": "dft", "energy_above_hull_meV_per_atom": 48, "magnetic_order": "none"}, "notes_on_the_results": {"notes": ["Where the gap without exact exchange is narrow or closed, as it is here, HSE06's electronic permittivity can be far off.", "The remaining notes are on the crystal's structure and ground state.", "In r²SCAN+rVV10, a gap as narrow as this crystal's is often half the real one, or less."]}, "run_times": {"this_property": ["HSE06 single point (4 atoms, 4×4×4 k-mesh): 9 s on 16 vCPUs (AMD EPYC).", "HSE06 DFPT permittivity and Born charges with their ground state (4 atoms, 4×4×4 k-mesh, 12×12×12 k-mesh for the field's response in a reduced basis, 20×20×20 k-mesh for the sum of the electric susceptibility, 3×3×3 k-mesh for the exact exchange in that response): 4.0 min on 16 vCPUs (Intel Xeon).", "Together these used 67 vCPU-minutes."]}}